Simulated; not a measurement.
{"formula": "Sr4Fe3WO12", "space_group": "P4/mmm", "property": "band gap and magnetic moments under pressure", "method": {"name": "r²SCAN+U (U = 2.5 eV on Fe and 3 eV on W), from cells of slightly less and more volume with the shape and atoms relaxed, at 0 K", "program": "dft", "known_error": "In our tests of r²SCAN on nine mostly stiff crystals without moments, the gap's dE/d ln V was on average 1.0 eV from the measured one and its dE/dP 7 meV per GPa, though a soft crystal's error per GPa can be many times that, and those tests say nothing of a magnet's slopes."}, "notes": ["The slopes leave out spin–orbit coupling, which can change them.", "The remaining notes are on the crystal's structure and ground state.", "In our tests on oxides, the gap in r²SCAN with a U missed measured ones by 0.5 eV on average, and was about as often too wide as too narrow.", "r²SCAN+U can choose the wrong magnetic order, or give one to a crystal that really has none."], "caution": "Some of these results are doubtful; see the notes after them.", "values": {"gap_slope_with_pressure_meV_per_GPa": null, "gap_slope_with_log_volume_eV": null, "least_direct_gap_slope_with_log_volume_eV": null, "log_moment_slope_with_log_volume": 0.09, "hydrostatic_bulk_modulus_GPa": 166}, "structure": {"cell": {"a": 5.522, "c": 7.943}, "sites": [["Sr", "4i", 0, 0.5, 0.2348], ["Fe", "1a", 0, 0, 0], ["Fe", "1b", 0, 0, 0.5], ["Fe", "1c", 0.5, 0.5, 0], ["W", "1d", 0.5, 0.5, 0.5], ["O", "2g", 0, 0, 0.2472], ["O", "2h", 0.5, 0.5, 0.2604], ["O", "4j", 0.2577, 0.2577, 0], ["O", "4k", 0.2563, 0.2563, 0.5]], "relaxed_in": "r²SCAN+U (U = 2.5 eV on Fe and 3 eV on W)", "starting_structure": "a guess, made by putting other elements into another crystal's structure, and relaxing or resizing it with learned potentials"}, "ground_state": {"method": "r²SCAN+U", "program": "dft", "energy_above_hull_meV_per_atom": 3, "band_gap_eV": 0.34, "band_gap_with_spin_orbit_eV": 0.34, "magnetic_order": "ferrimagnetic"}, "notes_on_the_results": {"notes": ["With 1% less and more volume (steps of 0.01 in ln V), and the shape and atoms relaxed, in the same magnetic order, the pressure changes by +1.69 and −1.62 GPa, which is a bulk modulus of 166 GPa. Each 1% of volume changes a by 0.31% and c by 0.37%.", "The r²SCAN+U gap changes by −2 meV when squeezed and by −8 meV when stretched. Those make no single slope, as the top of the valence bands moves to another k-point when squeezed. The squeezed side alone gives a dE/d ln V of 0.19 eV and the stretched side −0.80, and neither counts as a result.", "The least direct gap is given no slope, since the cell folds the bands of a smaller one.", "The integral of the spin density's size, which is 0.68 μB per atom, changes by −0.09% when squeezed and by +0.09% when stretched, so d ln m/d ln V is 0.09. The net moment doesn't change.", "Its elastic constants didn't settle whether the structure is mechanically stable, and these results are for it with its symmetry kept."]}, "run_times": {"this_property": ["r²SCAN+U relaxation in a fixed cell, 5 runs (20 atoms, 150 k-points, spin-polarised): from 13 s (1 step) to 40 s (6 steps) on 16 vCPUs (AMD EPYC), summing to 1.9 min.", "r²SCAN+U single point with band energies, 3 runs (20 atoms, 150 k-points, bands at 28 k-points, spin-polarised): 13 to 16 s each on 16 vCPUs (AMD EPYC), summing to 43 s.", "Together these used 41 vCPU-minutes."]}}